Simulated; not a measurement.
{"formula": "Ge2TeSe", "space_group": "Pm", "property": "point defect", "of": {"defect": "Te on Se's site"}, "method": {"name": "r²SCAN+rVV10 supercell at one k-point, searched from several starting structures in PBEsol, corrected for its size, and set against HSE06's band edges", "program": "VASP 6.6.1, with our DFT code for the band edges and the permittivity, and pydefect 0.10.1 for the correction", "known_error": "This sort of defect wasn't checked systematically, but donors' levels deeper than 0.1 eV were 0.4 eV from measured ones on average, and anion vacancies' 0.6 eV; formation energies were 0.5 eV off for Schottky and Frenkel pairs, nearly all in halides, and a like calculation of neutral oxygen vacancies was 0.8 eV off; those tests had no host whose gap r²SCAN closes."}, "notes": ["An electron that might trap itself beside it wasn't sought. Only the nearest neighbours are listed, so longer bonds may be left out."], "caution": "Some of these results are doubtful; see the notes after them.", "structure": {"cell": {"a": 4.276, "b": 4.045, "c": 5.91, "beta": 94.32}, "sites": [["Ge", "1a", 0, 0, 0], ["Ge", "1b", 0.4645, 0.5, 0.4688], ["Te", "1a", 0.9223, 0, 0.5162], ["Se", "1b", 0.3965, 0.5, 0.03]], "relaxed_in": "r²SCAN+rVV10", "starting_structure": "an ordered model of a disordered alloy, made by putting other elements into a structure from the Materials Project or the Crystallography Open Database and relaxing it with the learned potential PET-OMat"}, "values": {"host_band_gap_eV": 0.2, "stable_charges": [0], "transition_levels": [], "formation_energy_with_fermi_level_at_valence_band_top_eV": {"0": -0.13}, "formation_energy_with_fermi_level_in_mid_gap_eV": -0.13, "growth_for_these_energies": {"favours_the_defect": "most", "chemical_potentials_from_elements_at_0_K_eV": {"Te": -0.07, "Se": -0.42}, "in_equilibrium_with": ["the phases into which the crystal would decompose, in its place", "solid GeTe from Alexandria"]}}, "ground_state": {"method": "r²SCAN+rVV10", "program": "our DFT code", "energy_above_hull_meV_per_atom": 58, "magnetic_order": "none"}, "notes_on_the_results": {"notes": ["Its formation energy is below zero at every Fermi level, so either the crystal takes up this defect in bulk, or a competing phase that would limit it isn't listed.", "Charges from +2 to −2 were calculated, in a supercell of 48 atoms whose images lie 11.1 Å apart. There, at one mean-value k-point, away from Γ, VASP relaxed 13 defect structures with PBEsol, and then, with r²SCAN+rVV10, the best at each charge that the defect held. A relaxation stops, often at its first step in the second functional, once it is predicted to gain under 4 meV more in the first or 8 meV in the second, and that gain is counted. One that runs out of steps may have up to 50 meV left. The size correction (after Kumagai and Oba) uses a static permittivity of 37 to 99 by axis, from our DFT code's perturbation theory with r²SCAN. That functional gives this crystal next to no gap, so the permittivity is a rough one, from a coarse k-mesh that avoids the points of high symmetry.", "Aligned by the mean electrostatic potential, HSE06's valence-band top lies 0.05 eV below r²SCAN+rVV10's, and its conduction-band bottom 0.13 eV above r²SCAN+rVV10's, whose gap is 0.03 eV with the supercell's settings. Since its bands meet or nearly do, r²SCAN+rVV10's edges needn't be the same states as HSE06's, so whatever rests on them is rough. Spin–orbit coupling is left out, and may narrow that gap by up to a few tenths of an eV. Unless it is said below, a deep level stays put while those edges move, so its depth changes by that edge's shift.", "The defect is neutral at every Fermi level, with no level in the gap.", "At a charge of 0, it has 6 Ge at 2.77 to 3.31 Å, where Se had 6 Ge at 2.59 to 3.35 Å.", "These energies put the crystal 58 meV per atom above its competing phases of other formulas, so it is taken as level with them, which narrows the chemical potentials' range or fixes them.", "No growth is in equilibrium with so unstable a crystal. Its own atoms' chemical potentials are on average 0.06 eV higher than those that are used, and one element's may be several times that, which would shift the formation energies, but not the levels.", "The remaining notes are on the crystal's structure and ground state.", "The ground state's bands, in r²SCAN+rVV10, touch or overlap only slightly, and that functional can close a real gap."]}, "run_times": {"this_property": ["Our DFT code, r²SCAN single point, 2 runs (4 atoms): 5 s (90 k-points) and 8 s (350 k-points) on 4 vCPUs (AMD EPYC).", "Our DFT code, r²SCAN single point with band energies, 6 runs (4 atoms): from 6 s (216 k-points, bands at 20 k-points) to 15 s (216 k-points, bands at 339 k-points) on 4 vCPUs (AMD EPYC), summing to 53 s.", "Our DFT code, r²SCAN single point with band energies (4 atoms, 216 k-points, bands at 2,024 k-points): 24 s on 16 vCPUs (AMD EPYC).", "Our DFT code, HSE06 single point with band energies, 4 runs (4 atoms, 168 k-points): from 54 s (bands at 3 k-points) to 3.1 min (bands at 9 k-points) on 16 vCPUs, summing to 6.4 min.", "Our DFT code, r²SCAN DFPT permittivity and Born charges with their ground state (4 atoms, 72 k-points): 79 s on 4 vCPUs (AMD EPYC).", "Our DFT code, r²SCAN DFPT Γ-point phonons with their ground state (4 atoms, 72 k-points): 3.1 min on 4 vCPUs (AMD EPYC).", "pydefect, finite-size charge corrections, 12 runs: 2 to 3 s each on 4 vCPUs, summing to 33 s.", "Its runs, timed or not, include those on the perfect crystal, and any on an element, but not those behind its hull of competing phases."]}}